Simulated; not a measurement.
{"formula": "Sc4Mg5", "space_group": "I4/mmm", "property": "Bader charges", "method": {"name": "r²SCAN, with Bader's analysis of the density", "program": "our DFT code", "known_error": "In our tests on over 100 crystals, our DFT code's and VASP's mean charges of an element differed by 0.01 e in the median, and by about 0.3 e at most, in perchlorates, where our DFT code's match a calculation with all the electrons."}, "notes": ["Sites are numbered by element in the order of the structure's list, and are given only where an element's atoms differ by 0.05 e or more.", "A Bader charge is not an oxidation state: in a salt it's usually smaller, and in an alloy it also counts how the atoms share the space.", "Our own script averages the atoms' charges, and gives any maximum of the density on a bond between two like atoms of a non-metal or metalloid to those atoms.", "Electrons between the atoms, as in an electride, count as an atom's unless the density has a maximum there."], "caution": "The crystal's structure or ground state is in some doubt; see the notes after the results.", "structure": {"cell": {"a": 9.491, "c": 4.707}, "sites": [["Sc", "8i", 0.3328, 0, 0], ["Mg", "2a", 0, 0, 0], ["Mg", "8h", 0.3352, 0.3352, 0]], "relaxed_in": "r²SCAN", "starting_structure": "a calculated one from the Alexandria database"}, "values": {"mean_charges_e": {"Sc": 0.66, "Mg": -0.37}, "charges_of_unlike_sites_e": {"Mg1": -0.92, "Mg2": -0.23}, "mean_basin_volumes_Å3": {"Sc": 20.0, "Mg": 25.1}, "electrons_outside_the_atoms_per_formula_unit": 0.82}, "ground_state": {"method": "r²SCAN", "program": "our DFT code", "energy_above_hull_meV_per_atom": 12, "magnetic_order": "antiferromagnetic"}, "notes_on_the_results": {"notes": ["The density has maxima away from the nuclei, whose 0.82 electrons per formula unit belong to no atom.", "The basins leave out 3% of the cell, where the density is under 0.001 electrons per bohr³ or belongs to no atom.", "The remaining notes are on the crystal's structure and ground state.", "DFT often gives a metal weak moments that the real one lacks, so this one's may not be real."]}, "run_times": {"this_property": ["Our DFT code, r²SCAN single point with Bader charges (18 atoms, 324 k-points, spin-polarised): 44 s on 16 vCPUs (AMD EPYC)."]}}